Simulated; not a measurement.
{"formula": "ZnInF6", "space_group": "R-3", "property": "lattice thermal conductivity", "of": {"temperature_K": 300}, "method": {"name": "the phonons' Boltzmann equation with three-phonon, four-phonon and isotope scattering but none by electrons or spins, and wave-like tunnelling between branches, on forces from r²SCAN", "program": "The DFT code, phono3py 4.13 and FourPhonon 1.3, with our own scripts for the force constants", "known_error": "In our test on six metals, against the lattice's part in published calculations that have the electrons' scattering, three came within 15% and three were about 2 to 4 times too high, and four carbides and nitrides that we checked for their high values were 4 to 9 times too high."}, "notes": ["The crystal is taken as perfectly ordered, and any mixing of its elements on one kind of site, as in a solid solution, would usually lower the conductivity, and greatly if their masses differ widely.", "The conductivity is a mean over directions, for the perfect lattice as it is at 0 K, whether or not that survives to this temperature.", "The force constants were fitted to the forces in 82 randomly displaced supercells, without the long-range forces of Born charges, which need a gap.", "In r²SCAN the crystal has no gap, or one of under 0.1 eV. Heat that electrons carry, which is most of a good metal's, is left out, and so is their scattering of phonons. In our test, InAs, InSb and black phosphorus, whose calculated gaps are under 0.1 eV, came within 13% of their measured conductivities. Cu, TiC and θ-TaN came within 15% of the lattice's part in published calculations that have that scattering, but W was 4 times as high. Al was about 2 to 3.5 times as high as published even without it. TiN, HfN, TaC and NbC, which were checked for their high values, were 4 to 9 times as high as published lattice parts.", "The strongest bonds set the cubic forces' share, which says little of a loosely held atom.", "The carriers' medians are weighted by the heat that each mode carries, and that of the free path needn't be the product of the other two. These medians follow whichever modes still carry the heat, so more scattering can raise them.", "Branches are counted from the lowest at each wavevector.", "The phonons' mesh has 1,089 wavevectors, and a listed mode's share of the heat is that of all its equivalent wavevectors together. The modes nearest Γ also stand for the longer waves that the mesh misses, so their shares, and those of the lowest frequencies, depend on the mesh.", "Tunnelling between branches is in the conductivity, and is left out of the shares of the heat and of the medians.", "The heat capacity and the diffusivity too are the vibrations' alone.", "The supercells' electrons are smeared by 0.2 eV, which weakens any anomaly that comes from the Fermi surface.", "Wavevectors q are in the reciprocal axes of the conventional cell.", "The remaining notes are on the crystal's structure and ground state.", "Without a U, r²SCAN can turn an insulating oxide or halide with moments into a metal.", "r²SCAN can give a metal moments that are too large, or that the real one lacks, and can choose the wrong order."], "caution": "Some of these results are doubtful; see the notes after them.", "structure": {"cell": {"a": 5.093, "c": 13.971}, "sites": [["Zn", "3a", 0, 0, 0], ["In", "3b", 0, 0, 0.5], ["F", "18f", 0.0157, 0.3687, 0.7473]], "relaxed_in": "r²SCAN", "starting_structure": "a calculated one from the Alexandria database"}, "values": {"conductivity_W_per_m_K": 4.2, "conductivity_by_axis_W_per_m_K": {"a": 3.6, "b": 3.6, "c": 5.4}, "isotopically_pure_conductivity_W_per_m_K": 4.2, "conductivity_in_100_nm_grains_W_per_m_K": 3.3, "conductivity_by_axis_within_one_100_nm_grain_W_per_m_K": {"a": 2.9, "b": 2.9, "c": 4.2}, "frequency_below_which_heat_is_carried_in_100_nm_grains_cm-1": {"50%": 56, "90%": 187}, "percent_of_heat_by_the_lowest_three_branches_in_100_nm_grains": 83, "lattice_thermal_diffusivity_mm2_per_s": 1.5, "isochoric_heat_capacity_MJ_per_m3_K": 2.76, "heat_carriers": {"median_free_path_nm": 18, "median_speed_km_per_s": 2.8, "median_lifetime_ps": 6.1, "percent_of_heat_capacity_that_carries_half_the_heat": 1.4}, "frequency_below_which_heat_is_carried_cm-1": {"50%": 48, "90%": 142}, "percent_of_heat_by_frequency_cm-1": {"0 to 50": 53, "50 to 100": 33, "100 to 150": 4, "150 to 200": 2, "200 to 250": 2, "250 to 300": 1, "300 to 350": 1, "over 350": 4}, "percent_of_heat_by_branch": {"1": 31, "2": 36, "3": 20, "4": 1, "5": 1, "6": 1, "7 to 24": 11}, "modes_that_carry_the_most_heat": [{"branch": 2, "at": "q = (1/11, 0, 0)", "equivalent_wavevectors": 6, "frequency_cm-1": 18, "speed_km_per_s": 4.1, "lifetime_ps": 41, "percent_of_heat": 6.3}, {"branch": 1, "at": "q = (1/11, 0, 0)", "equivalent_wavevectors": 6, "frequency_cm-1": 12, "speed_km_per_s": 3.4, "lifetime_ps": 39, "percent_of_heat": 4.2}, {"branch": 3, "at": "q = (1/11, 0, 0)", "equivalent_wavevectors": 6, "frequency_cm-1": 25, "speed_km_per_s": 4.4, "lifetime_ps": 18, "percent_of_heat": 3.4}, {"branch": 2, "at": "q = (0, 1/11, 1/3)", "equivalent_wavevectors": 6, "frequency_cm-1": 23, "speed_km_per_s": 3.3, "lifetime_ps": 31, "percent_of_heat": 3.3}, {"branch": 3, "at": "q = (0, 0, 1/3)", "equivalent_wavevectors": 2, "frequency_cm-1": 33, "speed_km_per_s": 4.1, "lifetime_ps": 20, "percent_of_heat": 1.4}, {"branch": 3, "at": "q = (1/11, 0, 1/3)", "equivalent_wavevectors": 6, "frequency_cm-1": 42, "speed_km_per_s": 4.1, "lifetime_ps": 8.9, "percent_of_heat": 1.4}, {"branch": 2, "at": "q = (2/11, −1/11, 1/3)", "equivalent_wavevectors": 6, "frequency_cm-1": 36, "speed_km_per_s": 3.8, "lifetime_ps": 12, "percent_of_heat": 1.3}, {"branch": 2, "at": "q = (2/11, 0, 0)", "equivalent_wavevectors": 6, "frequency_cm-1": 36, "speed_km_per_s": 3.9, "lifetime_ps": 12, "percent_of_heat": 1.3}], "heat_capacity_weighted_anharmonic_linewidth_percent_of_frequency": 4.9, "cubic_forces_at_classical_thermal_displacements_percent_of_harmonic": 25, "four_phonon_percent_of_heat_carrying_phonons_scattering": 9, "tunnelling_percent_of_conductivity": 10}, "ground_state": {"method": "r²SCAN", "program": "dft", "energy_above_hull_meV_per_atom": 79, "magnetic_order": "ferromagnetic"}, "notes_on_the_results": {"notes": ["The forces are those of the ferromagnetic state that was calculated, at 0 K. Its spins then have less symmetry than the crystal, so the fit averages the force constants over their domains, and misses the harmonic forces by 1.9%. Heat that the spins carry is left out, and so is their scattering of phonons. That scattering would lower the lattice's part, above all where the spins are disordered.", "The conductivity would be 9% higher without four-phonon scattering, and 1% lower in the relaxation-time approximation.", "Our own correction for the longest sound waves, which phono3py's mesh samples poorly, gives 10% of the conductivity.", "The grains' walls are taken to scatter every phonon. The conductivity in grains includes 0.41 W/(m K) of tunnelling, which was calculated again with the walls' scattering added to the modes' widths. The values by axis within one grain include tunnelling.", "Tunnelling isn't calculated again for the mean values without four-phonon scattering and with one isotope of each element, but is held at 0.41 W/(m K).", "By the fitted force constants, the lowest optical mode at Γ is 124 cm⁻¹, with 100% of its kinetic energy on F; and the lowest mode of the waves that double the cell, at q = (0, 1/2, 1), is 56 cm⁻¹, moving the atoms mostly perpendicular to c, with 45% of its kinetic energy on In, 32% on F and 24% on Zn. A mode can be low because its atoms are heavy, so these shares needn't show which atom is held most loosely.", "At 300 K its phonons are strongly damped. Heat then also shifts their frequencies, which is left out, and can change the value by a third or more.", "A separate calculation of its harmonic spectrum, by frozen waves, found no imaginary mode at its own wavevectors.", "The remaining notes are on the crystal's structure and ground state.", "A distortion to a lower symmetry strains the crystal by up to 2.8% and shifts atoms by up to 0.03 Å, which is averaged out in the structure that is given."]}, "run_times": {"this_property": ["Drawing of randomly displaced supercells: 1 s on 4 vCPUs (AMD EPYC).", "r²SCAN single point, 88 runs (spin-polarised): from 33 s (48 atoms, 30 k-points) to 5.6 min (80 atoms, 48 k-points) on 16 vCPUs, summing to 2.2 h.", "phono3py and FourPhonon, phonon Boltzmann transport with three-phonon scattering and randomly sampled four-phonon processes, after a fit of force constants to given forces (8 atoms, 1,089 three-phonon q-points): 2.8 min on 16 vCPUs (AMD EPYC).", "Together these used 36 vCPU-hours."]}}